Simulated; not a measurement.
{"formula": "NaPaF6", "space_group": "Fm-3m", "property": "band gap", "method": {"name": "HSE06, without phonons or spin–orbit coupling, but for the values that name the coupling", "program": "dft", "known_error": "In our three tests on gaps that end in an empty f level, HSE06 without spin–orbit coupling lay 0 to 1.1 eV above the measured optical gap."}, "notes": ["The change that spin–orbit coupling makes to the gap is from HSE06 made self-consistent with it.", "The remaining notes are on the crystal's structure and ground state.", "Few compounds of Pa have been made, so a missing competing phase is likelier than usual."], "caution": "The crystal's structure or ground state is in some doubt; see the notes after the results.", "values": {"band_gap_eV": 6.97, "gap_type": "indirect", "valence_top_at": "X", "conduction_bottom_at": "Γ", "least_direct_gap_eV": 7.0, "least_direct_gap_at": "X", "band_gap_with_spin_orbit_eV": 6.61, "gap_type_with_spin_orbit": "indirect, but nearly direct", "least_direct_gap_with_spin_orbit_eV": 6.63}, "structure": {"cell": {"a": 8.754}, "sites": [["Na", "4a", 0, 0, 0], ["Pa", "4b", 0.5, 0.5, 0.5], ["F", "24e", 0.2599, 0, 0]], "relaxed_in": "r²SCAN", "starting_structure": "a calculated one from the Open Quantum Materials Database"}, "ground_state": {"method": "r²SCAN", "program": "dft", "energy_above_hull_meV_per_atom": 38, "band_gap_eV": 5.07, "band_gap_with_spin_orbit_eV": 4.73, "magnetic_order": "none"}, "notes_on_the_results": {"notes": ["The remaining notes are on the crystal's structure and ground state.", "The crystal lies 38 meV per atom above another structure of this formula, one from our own calculations in space group P4_2/m."]}, "run_times": {"this_property": ["HSE06 single point with band energies, 2 runs (8 atoms, 3×3×3 k-mesh): 12 s (bands at 3 k-points) and 13 s (bands at 1 k-point) on 16 vCPUs (Intel Xeon).", "HSE06+SOC single point with band energies (8 atoms, 3×3×3 k-mesh, bands at 1 k-point): 45 s on 16 vCPUs (Intel Xeon).", "Together these used 19 vCPU-minutes."]}}